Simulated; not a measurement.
{"formula": "Ba(AsF6)2", "space_group": "P1", "property": "point defect", "of": {"defect": "interstitial H"}, "method": {"name": "DD-RSH-CAM supercell at one k-point, with the atoms held where r²SCAN+rVV10 left them after a search in PBEsol, and corrected for its size", "program": "VASP 6.6.1, with our DFT code for the band gap and the permittivities, and pydefect 0.10.1 for the correction", "known_error": "Hydrogen's levels were 0.13 eV from measured ones on average in eight semiconductors, though in wide gaps it came out deep where a shallow state is also seen."}, "notes": ["Charges from +1 to −1 were calculated, in a supercell of 60 atoms whose images lie 9.8 Å apart. There, at one mean-value k-point, away from Γ, VASP relaxed eleven defect structures with PBEsol, and then, with r²SCAN+rVV10, the best at each charge that the defect held. A relaxation stops, often at its first step in the second functional, once it is predicted to gain under 4 meV more in the first or 8 meV in the second, and that gain is counted. One that runs out of steps may have up to 50 meV left. The size correction (after Kumagai and Oba) uses a static permittivity of 3.8 to 4.9 by axis.", "Only its likeliest places were calculated, so a lower one may have been missed. Only the nearest neighbours are listed, so longer bonds may be left out.", "In our tests on seven alkali halides, DD-RSH-CAM's gap was within 0.45 eV of the measured one in five, and 0.8 and 1.3 eV too wide in the two fluorides. So this gap may be too wide, and levels may lie nearer one edge or both than is given.", "The remaining notes are on the crystal's structure and ground state.", "The gap of a halide in r²SCAN+rVV10 is typically 25 to 35% too narrow, by our tests."], "caution": "Some of these results are doubtful; see the notes after them.", "values": {"host_band_gap_eV": 13.07, "stable_charges": [1, -1], "transition_levels": [{"charges": "+1/-1", "above_valence_band_eV": 8.77, "below_conduction_band_eV": 4.3}]}, "structure": {"cell": {"a": 4.907, "b": 5.307, "c": 9.556, "alpha": 76.6, "beta": 74.54, "gamma": 62.52}, "sites": [["Ba", "1a", 0, 0, 0], ["As", "1a", 0.4859, 0.5433, 0.2646], ["As", "1a", 0.9002, 0.6747, 0.7371], ["F", "1a", 0.0508, 0.512, 0.9065], ["F", "1a", 0.1001, 0.8836, 0.7138], ["F", "1a", 0.0845, 0.7476, 0.2861], ["F", "1a", 0.2105, 0.407, 0.652], ["F", "1a", 0.4546, 0.4612, 0.0965], ["F", "1a", 0.4509, 0.2412, 0.3538], ["F", "1a", 0.5191, 0.8523, 0.1496], ["F", "1a", 0.5228, 0.6446, 0.4104], ["F", "1a", 0.5892, 0.9331, 0.8489], ["F", "1a", 0.6913, 0.4653, 0.7942], ["F", "1a", 0.7356, 0.8453, 0.5885], ["F", "1a", 0.8889, 0.3548, 0.2093]], "relaxed_in": "r²SCAN+rVV10", "starting_structure": "a guess, made by putting other elements into another crystal's structure, and relaxing or resizing it with learned potentials"}, "ground_state": {"method": "r²SCAN+rVV10", "program": "our DFT code", "energy_above_hull_meV_per_atom": 0, "magnetic_order": "none"}, "notes_on_the_results": {"notes": ["VASP then ran DD-RSH-CAM on three of the defect's structures and on the perfect cell, with the atoms held. Those are the states that were stable in r²SCAN or might become so, and the hybrid hasn't tested any other charge. The valence-band top is the perfect cell's highest level, moved by r²SCAN's step from its k-point to the true top, and the gap of 13.1 eV is DD-RSH-CAM's by our DFT code. DD-RSH-CAM's share of exact exchange falls from 100% at short range to 49% at long range, which is the inverse of the crystal's electronic permittivity, and is half way between at 0.3 Å.", "As the Fermi level rises through the gap, the defect's charge goes from +1 to −1. (+1/−1) lies 8.77 eV above the valence-band top and 4.30 eV below the conduction-band bottom. It takes more than one electron at once (negative U), and there the charge 0 lies 0.43 eV higher.", "Counting from the valence-band top, the study from r²SCAN+rVV10's energies, in HSE06's gap of 8.1 eV, has (+1/−1) at 5.08 eV. That puts (+1/−1) 2.97 eV below HSE06's conduction-band bottom.", "At a charge of +1, it has 2 F at 1.06 to 1.27 Å. At a charge of −1, it has 1 F at 0.94 Å, and one F atom has moved 1.6 Å towards it.", "At a charge of 0, DD-RSH-CAM leaves a force of 2.1 eV/Å, net of any in the perfect cell, on an atom of a localised state that misses being stable by 0.43 eV, so that state might gain up to some tenths of an eV by relaxing."]}, "run_times": {"this_property": ["Our DFT code, r²SCAN DFPT permittivity and Born charges with their ground state (15 atoms, 60 k-points, further k-points of its own for the field's response): 15 s on 16 vCPUs (AMD EPYC).", "Our DFT code, RPA@r²SCAN dielectric matrix at one q-point with its ground state (15 atoms, 4 k-points, 881 empty bands, 150 eV screening cutoff): 49 s on 16 vCPUs (AMD EPYC).", "Our DFT code, DD-RSH-CAM single point (15 atoms, 24 k-points): 90 s on 16 vCPUs (Intel Xeon).", "Our DFT code, DD-RSH-CAM's screened stand-in single point with band energies (15 atoms, 24 k-points, bands at 2 k-points): 3.3 min on 16 vCPUs (Intel Xeon).", "Our DFT code, r²SCAN single point (15 atoms, 60 k-points): 22 s on 4 vCPUs (AMD EPYC).", "Our DFT code, r²SCAN single point (15 atoms, 192 k-points): 12 s on 16 vCPUs (AMD EPYC).", "Our DFT code, r²SCAN single point with band energies, 2 runs (15 atoms, 60 k-points): 9 s (bands at 52 k-points) and 17 s (bands at 176 k-points) on 16 vCPUs (AMD EPYC).", "Our DFT code, HSE06 single point with band energies (15 atoms, 24 k-points, bands at 2 k-points): 84 s on 16 vCPUs (AMD EPYC).", "Our DFT code, r²SCAN single point with band energies (15 atoms, 96 k-points, bands at 4 k-points): 11 s on 16 vCPUs (AMD EPYC).", "Our DFT code, r²SCAN DFPT Γ-point phonons, permittivity and Born charges with their ground state (15 atoms, 60 k-points, further k-points of its own for the field's response): 45 s on 16 vCPUs (AMD EPYC).", "pydefect, finite-size charge corrections, 13 runs: 2 to 3 s each on 4 vCPUs, summing to 31 s.", "Its runs, timed or not, include those on the perfect crystal, and the semilocal search for the defect's structures."]}}